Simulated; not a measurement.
{"formula": "SrAl4O7", "space_group": "Pmn2_1", "property": "refractive index and optical absorption", "method": {"name": "r²SCAN by independent particles, moved to HSE06's gap, without excitons, local fields, phonons or spin–orbit coupling", "program": "dft", "known_error": "In our tests on 54 crystals with direct gaps over 1.2 eV, it missed the refractive index measured below the gap by 3% on average, while Abbe numbers were about a quarter too high, and absorption near the edge was often only half the measured."}, "notes": ["The remaining notes are on the crystal's structure and ground state.", "The gap in r²SCAN is typically 20 to 30% too narrow, by our tests."], "structure": {"cell": {"a": 12.759, "b": 5.13, "c": 4.879}, "sites": [["Sr", "2a", 0, 0.1382, 0], ["Al", "4b", 0.1186, 0.6739, 0.4429], ["Al", "4b", 0.249, 0.1751, 0.4315], ["O", "2a", 0, 0.794, 0.327], ["O", "4b", 0.1312, 0.7431, 0.7907], ["O", "4b", 0.1349, 0.3459, 0.3608], ["O", "4b", 0.2235, 0.8589, 0.2882]], "relaxed_in": "r²SCAN", "starting_structure": "a calculated one from the Alexandria database"}, "values": {"refractive_index_at_long_wavelengths": 1.61, "electronic_permittivity": 2.58, "refractive_index_at_589_nm": 1.62, "birefringence_at_long_wavelengths": 0.006, "birefringence_at_589_nm": 0.006, "abbe_number": 60, "onset_of_direct_absorption_at_1_per_μm_eV": 6.27, "onset_above_band_gap_eV": 0.5, "onset_of_direct_absorption_at_10_per_μm_eV": 7.05, "direct_absorption_at_589_nm_per_μm": 0, "efficiency_of_an_ideal_solar_cell_0.5_μm_thick_by_direct_absorption_percent": 0.0}, "measured": ["Measured on SrAl4O7 (C2/c): refractive index 1.614 (at 589 nm, least principal value).", "Measured on SrAl4O7 (C2/c): refractive index 1.64 (at 589 nm, greatest principal value)."], "ground_state": {"method": "r²SCAN", "program": "dft", "energy_above_hull_meV_per_atom": 81, "magnetic_order": "none"}, "notes_on_the_results": {"notes": ["Every transition is moved up by 1.01 eV, which makes the least direct gap 5.92 eV, as in HSE06. The band gap in HSE06 is 5.77 eV, and without phonons nothing is absorbed between the two.", "The transition across r²SCAN's least direct gap, at Γ, is weak: its Kane energy 2|p|²/m is 0.44 eV, as a mean over polarisations (0.00 along a, 0.12 along b and 1.2 along c). That is summed over the 2 transitions within about 0.03 eV of the lowest. The first transition at that point whose mean Kane energy is 1 eV or more lies 0.62 eV higher.", "Direct absorption that is under 1 per μm, but can still matter in a thick piece, begins at the least direct gap of 5.92 eV.", "Some polarisation reaches 1 per μm at 6.07 eV, and at 6.51 eV all of them do, a spread of 0.44 eV. By axis, it is first reached at 6.24 eV along a, 6.51 eV along b and 6.07 eV along c.", "Up to 13 eV, the mean ε₂, smoothed, has peaks of 2.3 at 9.5 eV, 2.4 at 10.7 eV and 2.4 at 12.3 eV.", "The onsets share the error of HSE06's gap. In our tests on crystals other than halides to which it gave 4 to 6 eV, HSE06 missed 14 measured band gaps by 0.4 eV on average, nearly always too narrow, and 28 edges of absorption by as much, either way.", "The remaining notes are on the crystal's structure and ground state.", "Another structure of this formula, a measured one (COD 9007445) in space group C2/c, lies 68 meV per atom below the crystal."]}, "run_times": {"this_property": ["HSE06 single point with band energies (24 atoms, 18 k-points, bands at 6 k-points): 25 s on 16 vCPUs (AMD EPYC).", "r²SCAN single point with independent-particle optics, 2 runs (24 atoms, 60 k-points): 38 s (1 k-point for the optics, 55 empty bands) and 6.4 min (80 empty bands) on 4 vCPUs (AMD EPYC).", "Together these used 35 vCPU-minutes."]}}